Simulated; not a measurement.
{"formula": "Pd3Zn7", "space_group": "C2/m", "property": "Bader charges", "method": {"name": "r²SCAN, with Bader's analysis of the density", "program": "our DFT code", "known_error": "In our tests on over 100 crystals, our DFT code's and VASP's mean charges of an element differed by 0.01 e in the median, and by about 0.3 e at most, in perchlorates, where our DFT code's match a calculation with all the electrons."}, "notes": ["Sites are numbered by element in the order of the structure's list, and are given only where an element's atoms differ by 0.05 e or more.", "A Bader charge is not an oxidation state: in a salt it's usually smaller, and in an alloy it also counts how the atoms share the space.", "Our own script averages the atoms' charges, and gives any maximum of the density on a bond between two like atoms of a non-metal or metalloid to those atoms.", "Electrons between the atoms, as in an electride, count as an atom's unless the density has a maximum there."], "structure": {"cell": {"a": 13.921, "b": 3.825, "c": 5.378, "beta": 102.95}, "sites": [["Pd", "2a", 0, 0, 0], ["Pd", "4i", 0.1916, 0, 0.6133], ["Zn", "2c", 0, 0, 0.5], ["Zn", "4i", 0.2016, 0, 0.116], ["Zn", "4i", 0.395, 0, 0.6937], ["Zn", "4i", 0.4015, 0, 0.1941]], "relaxed_in": "r²SCAN", "starting_structure": "a calculated one from the Alexandria database"}, "values": {"mean_charges_e": {"Pd": -0.61, "Zn": 0.26}, "charges_of_unlike_sites_e": {"Zn1": 0.24, "Zn2": 0.29, "Zn3": 0.26, "Zn4": 0.25}, "mean_basin_volumes_Å3": {"Pd": 17.4, "Zn": 12.5}}, "ground_state": {"method": "r²SCAN", "program": "our DFT code", "energy_above_hull_meV_per_atom": 21, "magnetic_order": "none"}, "run_times": {"this_property": ["Our DFT code, r²SCAN single point with Bader charges (10 atoms, 756 k-points): 20 s on 16 vCPUs (AMD EPYC)."]}}